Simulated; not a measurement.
{"guest": "Pd", "face": "Al₃Sc(111)", "about": "Pd in place of Al, from the face inwards. That bears on whether it gathers at the face of a growing film of Al3Sc, or is buried in it. The face was cut from the crystal with a = 4.09 Å, with Al and Sc outermost.", "method": "Plane-wave PAW DFT in VASP 6.6.1, with its usual datasets at 450 eV. rev-vdW-DF2 made the structures, from the proposals of the learned potential PET-MAD. RPBE, BEEF-vdW and r²SCAN+rVV10 are single points on those, with all lengths scaled to each one's own lattice. The face is an ideal one, in a small cell with no other defect, and energies are electronic unless they say otherwise. The slab is Al54Sc18, 12.0 Å thick with its lowest 24 atoms held, in a cell of 0.87 nm² by 25.3 Å. Its k-mesh is 2×2 shifted for structures and 4×4 shifted for energies, which are extrapolated from a Gaussian smearing of 0.2 eV, and have a dipole correction. The slab's runs have no spin, and each state was tested for a magnet from one start in rev-vdW-DF2. Against rev-vdW-DF2's, lengths are +1.1% in RPBE, +0.1% in BEEF-vdW, -0.3% in r²SCAN+rVV10. The guest is counted from solid Pd, and the atom that it replaces from solid Al, which needn't be in equilibrium with this compound.", "search": "One Al atom was replaced in each of 3 of its planes. At each site, PET-MAD relaxed 32 starts up to 1.5 Å off the site, and DFT the lowest one or two that stayed within 2.4 Å of it and left the other atoms on theirs. Any structure in which whole planes of the film had slid was set aside, even if lower, since these values are for the unfaulted film. The guest may be lower between the atoms, on top of the face, or where a neighbour has filled the site, none of which is sought here, and nor is any barrier.", "known_errors": ["Our check against measurements, mostly quoted ones, had only lone atoms in pure metals, with no halogen and only two on a lattice site. It added the interstitials' zero-point energies. For the deepest H's energy against the enthalpy of solution in the bulk, in 14 cases (H), rev-vdW-DF2 was off by a mean 0.11 eV (24% of their mean size), and by 21% in the changes between them, which met our mark. The first figure is 42% in RPBE, 52% in BEEF-vdW and 23% in r²SCAN+rVV10. For the face's state against the deepest, beside the enthalpy of segregation, in 15 cases (C, S, Si and H), rev-vdW-DF2 was off by a mean 0.29 eV (23% of their mean size), and by 56% in the changes between them, which missed our mark. The first figure is 25% in RPBE, 25% in BEEF-vdW and 30% in r²SCAN+rVV10. Those on a lattice site were off by 0.70 eV (50%) and 0.75 eV (79%), against measurements that we had marked beforehand as weak.", "In random samples, the differences between a case's states and tops moved by a mean 0.01 eV (1% of their mean size) and at most 0.10 eV, in 174 cases, with two more k-points each way in rev-vdW-DF2. Lone atoms' formation energies then moved by a mean 0.01 eV (1% of their mean size) and at most 0.14 eV, in 171 cases. The Bader charges' grid wasn't tested.", "Our DFT code, a second code with its own datasets, differed on the energies between states and tops by a mean 0.02 eV (1% of their mean size) and at most 0.14 eV, in 122 cases, and in r²SCAN+rVV10 by a mean 0.02 eV (1% of their mean size) and at most 0.15 eV, in 122 cases. It didn't repeat the formation energies.", "On lattice sites, a larger slab moved those differences in rev-vdW-DF2 by a mean 0.11 eV (13% of their mean size) and at most 0.53 eV, in 18 cases, and the formation energies by a mean 0.09 eV (5% of their mean size) and at most 0.59 eV, in 20 cases.", "Between the atoms, a larger slab moved those differences in rev-vdW-DF2 by a mean 0.08 eV (4% of their mean size) and at most 0.37 eV, in 9 cases, and the formation energies by a mean 0.05 eV (4% of their mean size) and at most 0.20 eV, in 9 cases.", "With three times the starts, on the same potential, 1 of 119 states and 1 of 15 tops were new or over 0.05 eV lower."], "sites": [{"site_under_the_outermost_atoms_Å": 0.0, "the_guest_lies": "in the site", "formation_energy_eV": {"rev-vdW-DF2": -0.54, "RPBE": -0.66, "BEEF-vdW": -0.63, "r²SCAN+rVV10": -0.55, "range": "0.12 eV, 20% of their mean size", "signs": "agree"}, "energy_over_that_at_4.9_Å_eV": {"rev-vdW-DF2": 0.35, "RPBE": 0.25, "BEEF-vdW": 0.21, "r²SCAN+rVV10": 0.32, "range": "0.14 eV, 50% of their mean size", "signs": "agree"}, "in_rev-vdW-DF2": {"move_off_the_site_Å": 0.43, "height_over_the_clean_face's_outermost_atoms_Å": -0.43, "nearest_neighbours_Å": {"Al": [2.68, 2.68, 2.87, 2.87, 2.9, 2.9], "Sc": [2.75, 2.91, 2.91]}, "bader_charge_e": -1.56, "largest_move_of_a_film_atom_Å": 0.09, "it_and_its_neighbours_Å": "Pd 0.00 0.00 -0.43; Al -0.79 1.48 -2.52; Al 1.68 0.06 -2.52; Sc -0.83 -1.43 -2.63; Al 0.03 -2.86 -0.13; Al -2.49 -1.40 -0.13; Al 2.46 1.49 -0.09; Al 0.06 2.88 -0.09; Sc -2.48 1.50 -0.19; Sc 2.54 -1.40 -0.19"}}, {"site_under_the_outermost_atoms_Å": 2.5, "the_guest_lies": "in the site", "formation_energy_eV": {"rev-vdW-DF2": -0.7, "RPBE": -0.74, "BEEF-vdW": -0.66, "r²SCAN+rVV10": -0.69, "range": "0.08 eV, 11% of their mean size", "signs": "agree"}, "energy_over_that_at_4.9_Å_eV": {"rev-vdW-DF2": 0.19, "RPBE": 0.18, "BEEF-vdW": 0.17, "r²SCAN+rVV10": 0.19, "range": "0.02 eV, 11% of their mean size", "signs": "agree"}, "in_rev-vdW-DF2": {"move_off_the_site_Å": 0.08, "height_over_the_clean_face's_outermost_atoms_Å": -2.54, "nearest_neighbours_Å": {"Al": [2.81, 2.81, 2.82, 2.82, 2.82, 2.82, 2.89, 2.89], "Sc": [2.93, 2.95, 2.95, 3.0]}, "bader_charge_e": -1.68, "largest_move_of_a_film_atom_Å": 0.13, "it_and_its_neighbours_Å": "Pd 0.00 0.00 -2.54; Al 1.60 -0.03 -4.85; Al -0.83 1.37 -4.85; Al -0.03 -2.82 -2.55; Al -0.03 2.82 -2.51; Al 2.46 1.38 -2.51; Al -2.43 -1.43 -2.55; Al -1.63 -0.03 -0.15; Al 0.79 -1.42 -0.15; Sc 0.83 1.44 -0.14; Sc 2.54 -1.51 -2.57; Sc -2.58 1.44 -2.57; Sc -0.87 -1.51 -4.99"}}, {"site_under_the_outermost_atoms_Å": 4.9, "the_guest_lies": "in the site", "formation_energy_eV": {"rev-vdW-DF2": -0.89, "RPBE": -0.92, "BEEF-vdW": -0.83, "r²SCAN+rVV10": -0.88, "range": "0.09 eV, 10% of their mean size", "signs": "agree"}, "in_rev-vdW-DF2": {"move_off_the_site_Å": 0.04, "height_over_the_clean_face's_outermost_atoms_Å": -4.92, "nearest_neighbours_Å": {"Al": [2.79, 2.79, 2.82, 2.82, 2.82, 2.82, 2.84, 2.84], "Sc": [2.96, 2.96, 2.96, 2.98]}, "bader_charge_e": -1.72, "largest_move_of_a_film_atom_Å": 0.11, "it_and_its_neighbours_Å": "Pd 0.00 0.00 -4.92; Al 2.42 1.38 -4.92; Al -0.01 2.79 -4.92; Al 1.61 -0.02 -7.24; Al -0.83 1.38 -7.24; Al -2.44 -1.42 -4.95; Al -0.01 -2.82 -4.95; Al 0.83 -1.42 -2.62; Al -1.65 0.01 -2.62; Sc 0.84 1.46 -2.49; Sc 2.55 -1.50 -4.93; Sc -2.58 1.46 -4.93; Sc -0.87 -1.50 -7.35"}}], "run_times": ["rev-vdW-DF2 single points on a crystal at several volumes in VASP, 3 runs (1 to 4 atoms): 364 to 396 s each on 16 vCPUs (AMD EPYC).", "RPBE single points on a crystal at several volumes in VASP, 3 runs (1 to 4 atoms): 19 to 30 s each on 16 vCPUs (AMD EPYC).", "BEEF-vdW single points on a crystal at several volumes in VASP, 3 runs (1 to 4 atoms): 225 to 408 s each on 16 vCPUs (AMD EPYC, Intel Xeon).", "r²SCAN+rVV10 single points on a crystal at several volumes in VASP, 3 runs (1 to 4 atoms): 84 to 170 s each on 16 vCPUs (AMD EPYC).", "a search with the learned potential PET-MAD, 4 runs (72 atoms): 57 to 92 s each on 16 vCPUs (AMD EPYC).", "rev-vdW-DF2 relaxation of a slab in VASP, with the learned potential PET-MAD choosing the steps, 5 runs (72 atoms): 369 to 623 s each on 16 vCPUs (AMD EPYC).", "rev-vdW-DF2 single point on a slab in VASP, with Bader's charges by critic2, 4 runs (72 atoms): 390 to 616 s each on 16 vCPUs (AMD EPYC, Intel Xeon).", "RPBE, BEEF-vdW and r²SCAN+rVV10 single points on a slab in VASP, 4 runs (72 atoms): 2,358 to 3,820 s each on 16 vCPUs (AMD EPYC, Intel Xeon).", "rev-vdW-DF2 test for spin in VASP, 4 runs (72 atoms): 769 to 1,148 s each on 16 vCPUs (AMD EPYC, Intel Xeon)."]}